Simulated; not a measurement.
{"title": "BCl₃(g) + H* → BCl₂* + HCl(g), at a surface Si atom at a step's edge on H-covered Si(001)-2×1 with unrebonded SB steps", "sort": "exchange with a surface group", "process": "epitaxy on Si from the vapour, or its doping, pretreatment or contamination", "equation": "BCl₃(g) + H* → BCl₂* + HCl(g)", "surface": "H-covered Si(001)-2×1 with unrebonded SB steps: a strip of the top layer, three dimers long, that repeats every eight surface spacings. The steps cross its dimer rows, and each atom of their edges keeps a dangling bond. Each dangling bond bears H. The site is a surface Si atom at a step's edge. In the equation, * marks a group on the surface.", "molecules": ["boron trichloride"], "series": [{"series": "exchange with a surface group, as the face changes (reaction: BCl₃(g) + H* → BCl₂* + HCl(g); crystal: Si; cover of the other sites: H)", "what_changes": "the face", "here": "(001)-2×1 with unrebonded SB steps, at a surface Si atom at a step's edge"}, {"series": "exchange with a surface group, as the reaction changes (crystal: Si; face: (001)-2×1 with unrebonded SB steps; cover of the other sites: H; at a surface Si atom at a step's edge)", "what_changes": "the reaction", "here": "BCl₃(g) + H* → BCl₂* + HCl(g)"}], "method": {"slab": "The slab has 7 atomic layers, and was built at the bulk's r²SCAN+rVV10 lattice constants. Its lowest two layers are held, as is the underside's ending of H. The top's reconstruction and cover were chosen, and weren't tested against others. For this record DFT relaxed all but the 128 held atoms of the slab's 304 (Si₂₀₄H₁₀₀), in a periodic cell of 15.37 by 30.75 Å at 90° (4.73 nm²) that is 25 Å high.", "dft": "Plane-wave PAW DFT in our DFT code, with a cutoff of 510 eV (around which the plane waves fade out), the single k-point (0.25, 0.25), Gaussian smearing of 0.02 eV and a dipole correction. Each gas is one molecule in a box, at the same cutoff. Structures were converged on r²SCAN+rVV10's own forces, to 0.03 eV/Å unless a doubt says otherwise, by our optimiser, in which a learned potential only chooses the next point. Each energy is then a single point with a search for lower electronic states, magnetic ones included. The values in HSE06-D3(BJ), rev-vdW-DF2, RPBE and ωB97M-V are such single points on r²SCAN+rVV10's structures, and not those methods' own minima or saddles. RPBE has no dispersion term, so can put a state that dispersion binds, as it does a large adsorbed molecule, far too high.", "search": "Paths were searched with the potential PET-MAD (PET-MAD-S 1.6, learned from r²SCAN without spin), with D3(BJ) added. From 1 choice of reacting atoms it relaxed 96 poses with the bonds half made, tried to climb from 2 of them to saddles, and drove the bonds from 10 other starts, and found 11 paths, repeats included. 2 of the lowest paths were then tried in DFT. The record gives one that runs downhill from the gas if there is one, and otherwise the lowest, preferring those without side reactions. Each saddle has a negative curvature in DFT, and was followed down on both sides. A lower path, or another reaction altogether, may exist. Any barrier between the gas and the path's start wasn't searched for in DFT.", "clusters": "A value “on a cluster” is the slab's in ωB97M-V, plus the named method's less ωB97M-V's on H10BCl3Si4, which is cut from each structure around the reacting atoms, with H on its 8 cut bonds. A gas is its own cluster. Those runs are our DFT code's, all-electron and scalar-relativistic, with the functionals in x2c-TZVPPall with added diffuse functions, and with no counterpoise correction. CCSD(T) is on restricted Hartree–Fock orbitals, with a frozen core and frozen natural orbitals, in x2c-TZVPPall, and MP2 adds the step to x2c-QZVPPall with diffuse functions, without extrapolating. Whatever the cluster leaves out, such as most of a molecule's binding by dispersion, stays the hybrid's. As a test of the cut, the change from r²SCAN+rVV10 to ωB97M-V in the barrier differs by 0.07 eV between cluster and slab, or 3% of that value.", "zero_point_terms": "They are harmonic, from the vibrations of 10 atoms at and around the reacting bonds, with all the others held. Each is for r²SCAN+rVV10's own states, and needn't suit a method whose value is between others.", "warnings": "The optimiser's points go through the program's interface for dynamics, which can warn of a trajectory's energy whenever the search jumps to an unrelated structure. A real change of electronic state at a given structure shows against its single point, and is then listed as a doubt."}, "known_errors": ["This sort of step hasn't been checked against measurements. Where 17 of our saddles' energies from the gas were set against experiments, mostly for small molecules on silicon and metals, r²SCAN+rVV10 was off by 0.38 eV on average (70% of their mean size), and too low in 16. On the same structures the error was 0.30 eV (55%) in rev-vdW-DF2, 0.28 eV (51%) in RPBE.", "In 94 random steps of this kind, a second search with two to four times the tries found a path more than 0.1 eV lower, or one with no barrier, in 6, where barriers averaged 1.0 eV. Six slower ones hadn't ended, and neither search can find a mechanism that wasn't among its routes.", "On our structures, mostly of non-metals, VASP's single points repeated 133 of r²SCAN+rVV10's barriers to 0.008 eV on average (1% of their mean size), and 159 reaction energies to 0.012 eV (1%). A finer k-mesh moved such values by under 0.01 eV on average (under 1%), and by 0.17 eV at most.", "Energies are electronic ones, extrapolated to no smearing, with no zero-point, thermal or entropy terms and no spin–orbit coupling. They hold for this slab and coverage, and the slab's size wasn't varied for this case."], "reacting_bonds": {"site_and_mechanism": "the two bonds swap partners", "bonds_to_form": ["B305–Si27", "Cl306–H303"], "bonds_to_break": ["Si27–H303"], "bonds_free_to_break_or_stay": ["B305–Cl306"]}, "outcome": "One saddle was found on the path.", "values": [{"quantity": "barrier", "definition": "The energy of the saddle less that of the path's start.", "eV": {"r²SCAN+rVV10": 1.97, "CCSD(T) on a cluster": 2.21, "HSE06-D3(BJ)": 1.95, "rev-vdW-DF2": 1.89, "RPBE": 2.44, "ωB97M-V": 2.25}, "agreement": "The slab's 4 methods with dispersion span 0.36 eV, or 18% of r²SCAN+rVV10's value.", "zero_point_term_to_add_eV": {"r²SCAN+rVV10": -0.08}}, {"quantity": "saddle's energy from the gas", "definition": "The energy of the saddle less that of the reactants apart. It's negative where the saddle lies below the gas's level.", "eV": {"r²SCAN+rVV10": 1.67, "CCSD(T) on a cluster": 1.86, "HSE06-D3(BJ)": 1.56, "rev-vdW-DF2": 1.59, "RPBE": 2.65, "ωB97M-V": 1.89}, "agreement": "The slab's 4 methods with dispersion agree on the sign, and span 0.33 eV, or 20% of r²SCAN+rVV10's value. RPBE, without dispersion, has the same sign as r²SCAN+rVV10.", "zero_point_term_to_add_eV": {"r²SCAN+rVV10": -0.06}}, {"quantity": "reverse barrier", "definition": "The energy of the saddle less that of the path's end.", "eV": {"r²SCAN+rVV10": 1.26, "CCSD(T) on a cluster": 1.58, "HSE06-D3(BJ)": 1.32, "rev-vdW-DF2": 1.21, "RPBE": 1.5, "ωB97M-V": 1.55}, "agreement": "The slab's 4 methods with dispersion span 0.34 eV, or 27% of r²SCAN+rVV10's value.", "zero_point_term_to_add_eV": {"r²SCAN+rVV10": -0.05}}, {"quantity": "largest rise", "definition": "Each method's own largest rise from one state to a later one, between the reactants and the products, among the states that it calculated. In r²SCAN+rVV10 it's from the path's start to the saddle.", "eV": {"r²SCAN+rVV10": 1.97, "CCSD(T) on a cluster": 2.21, "HSE06-D3(BJ)": 1.95, "rev-vdW-DF2": 1.89, "RPBE": 2.65, "ωB97M-V": 2.25}, "agreement": "The slab's 4 methods with dispersion span 0.36 eV, or 18% of r²SCAN+rVV10's value.", "zero_point_term_to_add_eV": {"r²SCAN+rVV10": -0.08}}, {"quantity": "adsorption energy", "definition": "The energy of the path's start less that of the reactants apart. It's negative where the gas binds, before it reacts. Only places near the reacting sites were searched.", "eV": {"r²SCAN+rVV10": -0.29, "CCSD(T) on a cluster": -0.36, "HSE06-D3(BJ)": -0.39, "rev-vdW-DF2": -0.3, "RPBE": 0.21, "ωB97M-V": -0.37}, "agreement": "The slab's 4 methods with dispersion agree on the sign, and span 0.10 eV, or 34% of r²SCAN+rVV10's value. RPBE, without dispersion, has the opposite sign to r²SCAN+rVV10.", "zero_point_term_to_add_eV": {"r²SCAN+rVV10": 0.01}}, {"quantity": "reaction energy", "definition": "The energy of the products apart less that of the reactants apart. It's negative where the step releases energy. The surface after was relaxed from this path's end, and may not be in its lowest form.", "eV": {"r²SCAN+rVV10": 0.6, "CCSD(T) on a cluster": 0.5, "HSE06-D3(BJ)": 0.45, "rev-vdW-DF2": 0.56, "RPBE": 1.06, "ωB97M-V": 0.55}, "agreement": "The slab's 4 methods with dispersion agree on the sign, and span 0.15 eV, or 25% of r²SCAN+rVV10's value. RPBE, without dispersion, has the same sign as r²SCAN+rVV10.", "zero_point_term_to_add_eV": {"r²SCAN+rVV10": -0.04}}, {"quantity": "reaction energy before anything leaves", "definition": "The energy of the path's end less that of the reactants apart.", "eV": {"r²SCAN+rVV10": 0.41, "CCSD(T) on a cluster": 0.28, "HSE06-D3(BJ)": 0.24, "rev-vdW-DF2": 0.38, "RPBE": 1.15, "ωB97M-V": 0.34}, "agreement": "The slab's 4 methods with dispersion agree on the sign, and span 0.17 eV, or 41% of r²SCAN+rVV10's value. RPBE, without dispersion, has the same sign as r²SCAN+rVV10.", "zero_point_term_to_add_eV": {"r²SCAN+rVV10": -0.01}}, {"quantity": "desorption energy of what leaves", "definition": "The energy of the products apart less that of the path's end. It includes the surface's relaxation afterwards, and no barrier to it was searched for.", "eV": {"r²SCAN+rVV10": 0.19, "CCSD(T) on a cluster": 0.22, "HSE06-D3(BJ)": 0.22, "rev-vdW-DF2": 0.18, "RPBE": -0.09, "ωB97M-V": 0.21}, "agreement": "The slab's 4 methods with dispersion agree on the sign, and span 0.04 eV, or 21% of r²SCAN+rVV10's value. RPBE, without dispersion, has the opposite sign to r²SCAN+rVV10.", "zero_point_term_to_add_eV": {"r²SCAN+rVV10": -0.03}}], "rate_constants": {"about": "log₁₀ of rates in s⁻¹ over one saddle at one site, by harmonic transition-state theory. Each takes its method's energies, and r²SCAN+rVV10's quantum vibrations of the atoms that the zero-point terms cover, with those under 50 cm⁻¹ raised to that. The spread is that of the methods with dispersion. It isn't the whole error, since tunnelling, other paths, anharmonic motion and the other atoms' entropy are left out. None is given where a barrier is too low for the theory, or from a molecule that the method binds by under 3kT. They haven't been checked against measurements, and aren't rates of growth or etching.", "tables": [{"of": "From the gas over the saddle. It's for a free site and an ideal gas at 1 Torr, and holds while adsorbed molecules mostly desorb again. None is given where they would mostly fill the site.", "rates": [{"celsius": 400, "log10_per_second": {"r²SCAN+rVV10": -10.8, "CCSD(T) on a cluster": -12.2, "HSE06-D3(BJ)": -10.0, "rev-vdW-DF2": -10.2, "RPBE": -18.1, "ωB97M-V": -12.4}, "spread_in_decades": 2.4}, {"celsius": 600, "log10_per_second": {"r²SCAN+rVV10": -7.8, "CCSD(T) on a cluster": -8.9, "HSE06-D3(BJ)": -7.2, "rev-vdW-DF2": -7.3, "RPBE": -13.4, "ωB97M-V": -9.1}, "spread_in_decades": 1.9}, {"celsius": 800, "log10_per_second": {"r²SCAN+rVV10": -5.9, "CCSD(T) on a cluster": -6.8, "HSE06-D3(BJ)": -5.4, "rev-vdW-DF2": -5.5, "RPBE": -10.5, "ωB97M-V": -6.9}, "spread_in_decades": 1.5}, {"celsius": 1000, "log10_per_second": {"r²SCAN+rVV10": -4.5, "CCSD(T) on a cluster": -5.3, "HSE06-D3(BJ)": -4.1, "rev-vdW-DF2": -4.2, "RPBE": -8.4, "ωB97M-V": -5.4}, "spread_in_decades": 1.3}]}, {"of": "From the path's start over the saddle. The molecule can desorb instead, so this doesn't rank gases by how readily they react.", "rates": [{"celsius": 400, "log10_per_second": {"r²SCAN+rVV10": -2.2, "CCSD(T) on a cluster": -4.1, "HSE06-D3(BJ)": -2.2, "rev-vdW-DF2": -1.7, "RPBE": null, "ωB97M-V": -4.4}, "spread_in_decades": 2.7}, {"celsius": 600, "log10_per_second": {"r²SCAN+rVV10": 1.0, "CCSD(T) on a cluster": -0.4, "HSE06-D3(BJ)": 1.1, "rev-vdW-DF2": 1.5, "RPBE": null, "ωB97M-V": -0.6}, "spread_in_decades": 2.1}, {"celsius": 800, "log10_per_second": {"r²SCAN+rVV10": 3.1, "CCSD(T) on a cluster": 1.9, "HSE06-D3(BJ)": 3.2, "rev-vdW-DF2": 3.5, "RPBE": null, "ωB97M-V": 1.8}, "spread_in_decades": 1.7}, {"celsius": 1000, "log10_per_second": {"r²SCAN+rVV10": null, "CCSD(T) on a cluster": 3.5, "HSE06-D3(BJ)": 4.6, "rev-vdW-DF2": null, "RPBE": null, "ωB97M-V": 3.4}}]}, {"of": "Backwards from the path's end over the saddle. The molecule can desorb instead, so this doesn't rank gases by how readily they react.", "rates": [{"celsius": 400, "log10_per_second": {"r²SCAN+rVV10": null, "CCSD(T) on a cluster": -0.5, "HSE06-D3(BJ)": 1.4, "rev-vdW-DF2": null, "RPBE": null, "ωB97M-V": -0.3}}]}]}, "states": {"about": "All of these are r²SCAN+rVV10's, unless a key names another method. An atom's number is its place in the cell, and a bonded neighbour is any atom within about 1.3 times the sum of the covalent radii, which at a saddle can be a mere contact. Energies count from the surface before the step, with any arriving gas far away. An imaginary wavenumber is from DFT's curvature along a direction that the optimiser's model gave, so its size is a lower limit. Stiff vibrations are the harmonic ones above 1300 cm⁻¹, of the atoms around the reacting bonds alone. Bader's charges are left out where their basins were doubtful, and on a slab with covalent bonds between like atoms, where their signs can mislead. Löwdin's are on another scale, and are too positive by the electrons that their orbitals miss, as their mean shows. A slab's gap and edges are those of the whole thin slab at its k-points, surface states and underside included, so they aren't the material's own. Those points omit Γ, so they can overstate even the slab's gap, and serve only to compare states. Where a molecule has no bound empty level, its LUMO is a state of its box. The dipole is the whole cell's, and is positive where its positive end is on top.", "in_order": [{"state": "the surface before the step", "is": "a minimum", "lengths_Å": {"Si27–H303": 1.5}, "stiff_vibrations_per_cm": [2137, 2161], "bonded_neighbours_Å": {"Si27": "H303 1.50, Si59 2.34, Si3 2.36, Si58 2.36", "H303": "Si27 1.50"}, "loewdin_charges_e": {"Si27": 0.14, "H303": -0.05, "mean of all atoms": 0.04}, "gap_eV": {"r²SCAN+rVV10": 1.98, "HSE06-D3(BJ)": 2.43}, "band_edges_from_the_vacuum_eV": {"r²SCAN+rVV10": {"highest_filled": -5.4, "lowest_empty": -3.42}, "HSE06-D3(BJ)": {"highest_filled": -5.65, "lowest_empty": -3.22}}, "dipole_e_Å": 0.44}, {"state": "the arriving gas", "is": "a molecule of BCl₃", "lengths_Å": {"B305–Cl306": 1.74}, "bonded_neighbours_Å": {"B305": "Cl306 1.74, Cl307 1.74, Cl308 1.74", "Cl306": "B305 1.74"}, "loewdin_charges_e": {"B305": 0.2, "Cl306": 0.01, "mean of all atoms": 0.06}, "homo_lumo_gap_eV": {"r²SCAN+rVV10": 5.6, "HSE06-D3(BJ)": 6.52}}, {"state": "the path's start", "is": "a minimum", "energy_eV": -0.29, "lengths_Å": {"B305–Si27": 4.06, "Cl306–H303": 3.09, "Si27–H303": 1.5, "B305–Cl306": 1.74}, "stiff_vibrations_per_cm": [2133, 2177], "bonded_neighbours_Å": {"Si27": "H303 1.50, Si59 2.34, Si3 2.36, Si58 2.36", "H303": "Si27 1.50", "B305": "Cl307 1.74, Cl306 1.74, Cl308 1.74", "Cl306": "B305 1.74"}, "loewdin_charges_e": {"Si27": 0.13, "H303": -0.07, "B305": 0.18, "Cl306": 0.02, "mean of all atoms": 0.04}, "gap_eV": {"r²SCAN+rVV10": 1.97, "HSE06-D3(BJ)": 2.43}, "dipole_e_Å": 0.47}, {"state": "the saddle", "is": "a saddle", "energy_eV": 1.67, "lengths_Å": {"B305–Si27": 2.21, "Cl306–H303": 1.58, "Si27–H303": 1.92, "B305–Cl306": 2.38}, "angles_deg": {"H303–Si27–B305": 40, "Cl306–B305–Si27": 99, "Si27–H303–Cl306": 171, "B305–Cl306–H303": 36}, "imaginary_wavenumber_per_cm": 701, "stiff_vibrations_per_cm": [1323, 2213], "bonded_neighbours_Å": {"Si27": "B305 2.21, Si3 2.35, Si58 2.40, Si59 2.40", "H303": "B305 1.45, Cl306 1.58", "B305": "H303 1.45, Cl307 1.76, Cl308 1.76, Si27 2.21", "Cl306": "H303 1.58"}, "loewdin_charges_e": {"Si27": 0.15, "H303": 0.2, "B305": -0.01, "Cl306": -0.23, "mean of all atoms": 0.04}, "gap_eV": {"r²SCAN+rVV10": 1.96, "HSE06-D3(BJ)": 2.41}, "dipole_e_Å": 0.2}, {"state": "the path's end", "is": "a minimum", "energy_eV": 0.41, "lengths_Å": {"B305–Si27": 2.0, "Cl306–H303": 1.29, "Si27–H303": 5.46, "B305–Cl306": 4.95}, "stiff_vibrations_per_cm": [2155, 2885], "bonded_neighbours_Å": {"Si27": "B305 2.00, Si59 2.35, Si58 2.37, Si3 2.38", "H303": "Cl306 1.29", "B305": "Cl307 1.75, Cl308 1.77, Si27 2.00", "Cl306": "H303 1.29"}, "loewdin_charges_e": {"Si27": 0.12, "H303": 0.26, "B305": -0.02, "Cl306": -0.19, "mean of all atoms": 0.04}, "gap_eV": {"r²SCAN+rVV10": 1.94, "HSE06-D3(BJ)": 2.4}, "dipole_e_Å": 0.31}, {"state": "the surface after the step", "is": "a minimum", "lengths_Å": {"B305–Si27": 2.0}, "stiff_vibrations_per_cm": [2155], "bonded_neighbours_Å": {"Si27": "B305 2.00, Si59 2.35, Si58 2.37, Si3 2.37", "B305": "Cl308 1.75, Cl307 1.75, Si27 2.00"}, "loewdin_charges_e": {"Si27": 0.12, "B305": -0.02, "mean of all atoms": 0.04}, "gap_eV": {"r²SCAN+rVV10": 1.96, "HSE06-D3(BJ)": 2.42}, "band_edges_from_the_vacuum_eV": {"r²SCAN+rVV10": {"highest_filled": -5.43, "lowest_empty": -3.47}, "HSE06-D3(BJ)": {"highest_filled": -5.69, "lowest_empty": -3.27}}, "dipole_e_Å": 0.36}, {"state": "the leaving gas", "is": "a molecule of HCl", "lengths_Å": {"Cl306–H303": 1.28}, "stiff_vibrations_per_cm": [2973], "bonded_neighbours_Å": {"H303": "Cl306 1.28", "Cl306": "H303 1.28"}, "loewdin_charges_e": {"H303": 0.28, "Cl306": -0.19, "mean of all atoms": 0.05}, "homo_lumo_gap_eV": {"r²SCAN+rVV10": 7.77, "HSE06-D3(BJ)": 8.29}}]}, "structures": {"about": "Positions in Å of the reacting groups and the atoms that hold them, with the vacuum along +z. The slab is periodic in its plane, so two bonded atoms may be printed a cell apart. The minima and saddles are r²SCAN+rVV10's.", "the path's start": "Si3 8.41 15.39 15.00; Si27 7.75 13.48 13.77; Si58 5.76 13.48 12.50; Si59 9.61 13.38 12.33; H303 7.76 12.24 14.61; B305 6.72 11.92 17.37; Cl306 8.43 12.12 17.63; Cl307 6.02 10.33 17.30; Cl308 5.70 13.32 17.19", "the saddle": "Si3 8.47 15.58 14.99; Si27 7.70 13.62 13.92; Si58 5.74 13.46 12.55; Si59 9.58 13.36 12.45; H303 8.49 12.24 15.00; B305 7.24 12.41 15.71; Cl306 9.31 11.26 15.93; Cl307 5.99 11.21 15.45; Cl308 7.17 13.29 17.23", "the path's end": "Si3 8.42 15.41 14.98; Si27 7.75 13.47 13.78; Si58 5.75 13.47 12.51; Si59 9.63 13.36 12.37; H303 9.32 9.18 16.78; B305 7.72 12.23 15.36; Cl306 9.59 7.93 16.94; Cl307 6.20 11.78 16.11; Cl308 9.20 11.77 16.19"}, "run_times": ["relaxations with the learned potential PET-MAD and D3(BJ) (304 atoms): 45 s on 8 vCPUs (AMD EPYC).", "search for the step's paths with the learned potential PET-MAD and D3(BJ) (308 atoms): 7,546 s on 16 vCPUs (AMD EPYC).", "r²SCAN+rVV10 relaxation in our DFT code, with the learned potential PET-MAD choosing the steps, 4 runs (304 to 308 atoms): 125 to 414 s each on 16 vCPUs (AMD EPYC).", "a run of our DFT code that needed more memory, 9 runs (304 to 308 atoms): 136 to 537 s each on 16 vCPUs (AMD EPYC, Intel Xeon).", "r²SCAN+rVV10 single point in our DFT code, with a search for lower electronic states, 7 runs (304 to 308 atoms): 224 to 338 s each on 32 vCPUs (AMD EPYC, Intel Xeon).", "r²SCAN+rVV10 relaxation of a molecule in our DFT code, with the learned potential PET-MAD choosing the steps, 2 runs (2 to 4 atoms): 14 to 27 s each on 8 vCPUs (AMD EPYC).", "r²SCAN+rVV10 single point of a molecule in our DFT code, with a search for lower electronic states, 2 runs (2 to 4 atoms): 15 to 29 s each on 8 vCPUs (AMD EPYC).", "r²SCAN+rVV10 search for saddles and their ends in our DFT code, with the learned potential PET-MAD choosing the steps (308 atoms): 3,243 s on 16 vCPUs (AMD EPYC).", "rev-vdW-DF2 single point of a molecule in our DFT code, with a search for lower electronic states, 2 runs (2 to 4 atoms): 17 to 28 s each on 8 vCPUs (AMD EPYC, Intel Xeon).", "RPBE single point of a molecule in our DFT code, with a search for lower electronic states, 2 runs (2 to 4 atoms): 9 to 13 s each on 8 vCPUs (AMD EPYC, Intel Xeon).", "HSE06-D3(BJ) single point of a molecule in our DFT code, with a search for lower electronic states, 2 runs (2 to 4 atoms): 21 s each on 8 vCPUs (AMD EPYC, Intel Xeon).", "ωB97M-V single point of a molecule in our DFT code, with a search for lower electronic states, 2 runs (2 to 4 atoms): 33 to 71 s each on 8 vCPUs (AMD EPYC, Intel Xeon).", "rev-vdW-DF2 single point in our DFT code, with a search for lower electronic states (304 atoms): 166 s on 32 vCPUs (AMD EPYC).", "RPBE single point in our DFT code, with a search for lower electronic states (304 atoms): 192 s on 16 vCPUs (AMD EPYC).", "HSE06-D3(BJ) single point in our DFT code, with a search for lower electronic states (304 atoms): 53 s on one H200.", "ωB97M-V single point in our DFT code, with a search for lower electronic states (304 atoms): 227 s on one H200.", "rev-vdW-DF2 single points on 4 structures in our DFT code, with a search for lower electronic states (308 atoms): 812 s on 32 vCPUs (Intel Xeon).", "RPBE single points on 4 structures in our DFT code, with a search for lower electronic states (308 atoms): 1,071 s on 16 vCPUs (AMD EPYC).", "HSE06-D3(BJ) single points on 4 structures in our DFT code, with a search for lower electronic states (308 atoms): 195 s on one H200.", "ωB97M-V single points on 4 structures in our DFT code, with a search for lower electronic states (308 atoms): 927 s on one H200.", "r²SCAN+rVV10 force constants by finite differences in our DFT code, 5 runs (304 to 308 atoms): 1,474 to 3,318 s each on 16 vCPUs (AMD EPYC).", "r²SCAN+rVV10 force constants by finite differences in our DFT code, 2 runs (2 to 4 atoms): 56 to 60 s each on 8 vCPUs (AMD EPYC, Intel Xeon).", "single points of a molecule or a capped cluster in HSE06-D3(BJ), ωB97M-V, r²SCAN+rVV10, in a triple-zeta basis, in our DFT code, 7 runs (2 to 18 atoms): 4 to 17 s each on 8 vCPUs (AMD EPYC).", "CCSD(T) of a molecule or a capped cluster in a triple-zeta basis, with MP2 in a quadruple-zeta one, in our DFT code, 3 runs (2 to 14 atoms): 5 to 51 s each on 8 vCPUs (AMD EPYC).", "CCSD(T) of a molecule or a capped cluster in a triple-zeta basis, with MP2 in a quadruple-zeta one, in our DFT code, 4 runs (16 to 18 atoms): 88 to 210 s each on 16 vCPUs (AMD EPYC, Intel Xeon)."]}